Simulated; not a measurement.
{"material": "amorphous SiO₂/largely crystalline HfO₂ with an oxide layer of 75% Li and 25% Sc", "family": "dipole layers between amorphous silica and largely crystalline hafnia", "design": {"dopant": "Li", "codopant": "Sc", "share": 25}, "added_cations_1e14_per_cm2": {"Li": 5.44, "Sc": 1.81}, "method": "Learned potentials made this structure. NEP89 quenched the two films, and PET-MAD relaxed them, and then, with every mass set to 25 u, melted the middle of the stack at 5000 K, held it at 3200 K for 4.5 ps, cooled it to 1400 K in 9 ps and then to 100 K, and relaxed it. r²SCAN at 500 eV (PAW, Γ point, dipole correction) then relaxed it for up to 12 steps, towards 0.12 eV/Å. Atoms tagged 0 stayed where the potentials put them, and those tagged 2 moved as one body. The undoped stacks' and crystalline oxides' values were calculated beforehand in the DFT code, with the same PAW files. A threshold shift is the vacuum step of a blank, which is the same stack with a layer of HfO₂, less this stack's.", "check_against_measurements": "This method missed its check: for six elements, differences between mean shifts were 0.32 V off, where 0.25 was allowed and predicting no change gives 0.44. That supports a large change's direction, and not its size. The other quantities are unchecked. No measured shift was compared for Li. Measured with Sc alone, in other stacks: −0.05 V for a whole film of its oxide, with fixed charge taken out (Adachi et al., ECS Transactions 11(4), 157, 2007).", "limits": "There is no silicon channel, gate metal or fixed charge, and the layer was put at the interface by hand. The potentials have no explicit long-range electrostatics. PET-MAD's energies favour large dipoles more than r²SCAN's do, so it probably exaggerates differences between layers. The slab's free faces can set its gap. The melt's height is fixed by an assumed volume for each oxide, which the added thickness mostly repeats.", "note": "This is one small glass. Its step scatters from glass to glass by 0.6 to 1.2 V, depending on the layer, so only the mean of many is a prediction. A state's shares are as the DFT code divides it among the atoms, and another division would give other shares.", "zero_of_the_shifts": "The blank only adds HfO₂ to HfO₂, which should shift nothing, yet its vacuum step lies 0.26 ± 0.05 V from that of the stack with no layer, for an unknown cause. So the zero of these shifts is unsure by about that much, and those from the blank were mostly more negative than the measured ones.", "threshold_shift_of_all_cells_V": {"mean": -0.676, "standard_error": 0.066, "cells": 127, "mean_from_the_stack_with_no_layer": -0.414}, "r2SCAN": {"vacuum_step_hafnia_less_silica_eV": 0.053, "slab_gap_eV": 3.931, "highest_filled_state_shares": {"Si": 0.0, "O": 0.96, "Hf": 0.04, "Li": 0.0, "Sc": 0.0}, "lowest_empty_state_shares": {"Si": 0.02, "O": 0.44, "Hf": 0.46, "Li": 0.01, "Sc": 0.07}, "threshold_shift_V": -1.669, "largest_force_left_eV_per_angstrom": 0.098, "dopants": {"Li": {"effective_coordination_number": 2.92, "oxygen_bond_angstrom": 1.976, "share_of_its_oxygens_on_Si": 0.73, "share_of_its_oxygens_on_Hf": 0.47}, "Sc": {"effective_coordination_number": 4.17, "oxygen_bond_angstrom": 1.99, "share_of_its_oxygens_on_Si": 0.38, "share_of_its_oxygens_on_Hf": 0.75}}, "Si_O_Si_bridges": 40, "oxygens_on_one_Si": 16, "O_O_bonds": 0}, "structure_from_the_learned_potentials": {"cell_angstrom": [10.5, 10.5, 28.0], "elements": "Si O Si O O O O O O Si O O O O Si Si O Si O Si O O O O Si O Si Si O O Si O O Si Si Si O O O Si O Si O O O Si Si Si Si O O O O O O O O O O O Si Si O O Si O O Si O O O O Hf O O O O O O O O O O O Hf Hf Hf O Hf O O O O O Hf Hf O O Hf O Hf O O O Hf O O O O Hf Hf O O Hf O O O O Hf Hf O O Hf Hf O O Hf O O Hf O O O Hf Hf O O O Hf O Hf O Hf O Li Li Sc Li O O O O Li Li Sc O Li O", "tags": "11101010110010101110000110000110000010011010110111100110111000100001110011112122211211121222111221212222121122212221211121121112211112211221222211111111111111", "positions_angstrom": [[5.719, 1.612, 14.976], [10.324, 1.118, 10.422], [3.029, 9.639, 11.606], [9.895, 1.526, 6.291], [8.748, 9.678, 15.888], [2.95, 8.216, 5.569], [6.4, 9.804, 12.234], [3.954, 6.67, 8.993], [10.439, 3.941, 11.908], [10.233, 5.78, 15.566], [7.539, 0.433, 5.522], [5.524, 9.154, 5.494], [1.481, 9.761, 12.062], [8.316, 4.594, 7.934], [6.872, 8.973, 10.99], [4.426, 3.384, 8.816], [6.565, 3.522, 18.096], [7.231, 4.365, 9.146], [1.998, 2.414, 10.544], [0.412, 2.685, 6.834], [1.203, 8.597, 7.48], [1.874, 0.763, 8.458], [1.94, 2.366, 6.417], [7.005, 5.746, 10.005], [8.08, 6.162, 11.118], [10.326, 4.081, 6.269], [7.068, 9.426, 5.964], [8.041, 10.284, 8.563], [0.317, 2.795, 8.462], [5.725, 8.418, 9.993], [3.418, 2.261, 11.313], [9.375, 7.399, 7.514], [2.1, 6.208, 7.063], [9.219, 7.242, 5.897], [4.06, 9.236, 6.223], [2.875, 1.327, 7.268], [0.233, 8.507, 17.69], [3.12, 4.274, 8.488], [8.546, 5.795, 5.572], [9.292, 4.113, 12.977], [7.13, 0.986, 14.632], [1.636, 7.568, 6.29], [7.846, 7.734, 11.443], [5.764, 4.244, 8.463], [7.767, 3.274, 10.187], [3.933, 3.796, 14.04], [8.265, 1.59, 6.399], [4.306, 8.241, 9.239], [0.414, 6.782, 10.584], [4.578, 2.893, 10.366], [7.767, 10.094, 10.128], [0.289, 7.352, 5.364], [3.415, 0.221, 6.224], [9.524, 5.957, 10.373], [3.169, 9.002, 10.115], [9.588, 9.929, 8.228], [8.054, 5.126, 12.383], [3.365, 3.182, 12.63], [3.774, 8.707, 12.667], [7.849, 1.303, 7.978], [10.303, 8.498, 8.277], [2.657, 5.803, 8.538], [1.498, 5.992, 9.675], [7.112, 9.356, 7.596], [8.732, 4.411, 6.39], [4.313, 8.902, 7.774], [8.168, 8.371, 5.362], [0.974, 1.678, 9.489], [3.64, 0.687, 11.631], [0.073, 8.226, 9.847], [4.19, 2.051, 7.914], [7.878, 3.098, 5.898], [1.832, 8.275, 16.507], [6.052, 6.499, 16.87], [1.942, 3.102, 18.002], [4.359, 0.795, 18.802], [0.753, 4.245, 22.637], [9.916, 1.416, 16.465], [4.255, 4.245, 22.637], [0.754, 9.494, 22.637], [9.506, 1.836, 20.628], [1.429, 9.511, 14.992], [4.322, 5.36, 14.1], [7.755, 9.493, 22.636], [6.239, 1.721, 18.499], [0.528, 8.618, 13.487], [4.656, 6.724, 15.509], [4.256, 9.493, 22.637], [2.301, 5.075, 18.11], [6.006, 9.811, 20.817], [6.003, 1.838, 20.628], [9.506, 9.81, 20.816], [2.829, 3.487, 15.146], [0.589, 7.077, 15.023], [7.411, 8.199, 16.37], [2.504, 8.343, 22.208], [4.252, 7.053, 22.575], [3.838, 8.574, 15.519], [9.506, 3.094, 22.21], [0.649, 7.114, 12.113], [4.255, 5.678, 21.107], [7.757, 4.244, 22.638], [7.757, 7.052, 22.578], [4.256, 1.804, 22.584], [9.48, 6.967, 18.532], [2.505, 4.562, 20.819], [2.46, 1.174, 16.452], [9.573, 9.905, 13.242], [9.506, 4.558, 20.815], [6.005, 3.093, 22.21], [9.506, 8.342, 22.208], [7.886, 0.664, 18.797], [0.755, 7.052, 22.581], [4.256, 0.431, 21.112], [2.499, 7.089, 20.623], [2.778, 9.539, 17.764], [0.756, 1.803, 22.583], [0.659, 4.728, 16.425], [4.291, 10.269, 16.669], [9.173, 0.918, 14.533], [2.507, 1.841, 20.629], [0.727, 5.885, 18.945], [9.462, 10.284, 17.781], [2.505, 3.095, 22.212], [0.602, 1.822, 14.199], [6.015, 9.445, 16.962], [2.345, 1.17, 18.491], [6.006, 4.561, 20.819], [6.006, 7.086, 20.625], [1.152, 2.69, 15.933], [4.104, 5.322, 18.934], [9.659, 4.854, 14.382], [6.241, 7.801, 14.655], [7.756, 0.428, 21.11], [0.755, 5.68, 21.107], [8.267, 8.54, 18.21], [9.054, 6.479, 16.489], [7.755, 1.802, 22.579], [0.757, 0.431, 21.11], [7.928, 5.816, 19.024], [7.757, 5.678, 21.108], [9.508, 7.086, 20.625], [6.005, 8.343, 22.207], [2.506, 9.814, 20.82], [10.306, 9.928, 11.078], [7.011, 3.384, 12.064], [6.086, 5.325, 18.505], [8.556, 1.682, 10.644], [5.384, 3.01, 14.233], [5.448, 1.616, 16.586], [4.532, 0.494, 14.622], [0.585, 0.456, 18.931], [2.278, 0.601, 14.488], [9.927, 4.03, 10.085], [5.28, 9.304, 13.718], [2.883, 6.453, 16.697], [0.609, 2.259, 12.245], [8.605, 2.651, 13.263]]}, "structure_after_r2SCAN": {"cell_angstrom": [10.5, 10.5, 28.0], "elements": "Si O Si O O O O O O Si O O O O Si Si O Si O Si O O O O Si O Si Si O O Si O O Si Si Si O O O Si O Si O O O Si Si Si Si O O O O O O O O O O O Si Si O O Si O O Si O O O O Hf O O O O O O O O O O O Hf Hf Hf O Hf O O O O O Hf Hf O O Hf O Hf O O O Hf O O O O Hf Hf O O Hf O O O O Hf Hf O O Hf Hf O O Hf O O Hf O O O Hf Hf O O O Hf O Hf O Hf O Li Li Sc Li O O O O Li Li Sc O Li O", "tags": "11101010110010101110000110000110000010011010110111100110111000100001110011112122211211121222111221212222121122212221211121121112211112211221222211111111111111", "positions_angstrom": [[5.665, 1.594, 14.974], [10.299, 1.106, 10.398], [3.025, 9.635, 11.604], [9.895, 1.526, 6.291], [8.694, 9.645, 15.866], [2.95, 8.216, 5.569], [6.383, 9.785, 12.232], [3.954, 6.67, 8.993], [10.409, 3.913, 11.91], [10.184, 5.747, 15.544], [7.539, 0.433, 5.522], [5.524, 9.154, 5.494], [1.48, 9.766, 12.062], [8.316, 4.594, 7.934], [6.864, 8.964, 10.987], [4.426, 3.384, 8.816], [6.502, 3.469, 18.121], [7.23, 4.361, 9.145], [1.985, 2.398, 10.541], [0.412, 2.685, 6.834], [1.203, 8.597, 7.48], [1.874, 0.763, 8.458], [1.94, 2.366, 6.417], [7.015, 5.751, 9.982], [8.077, 6.155, 11.11], [10.326, 4.081, 6.269], [7.068, 9.426, 5.964], [8.041, 10.284, 8.563], [0.317, 2.795, 8.462], [5.72, 8.409, 9.987], [3.406, 2.248, 11.306], [9.375, 7.399, 7.514], [2.1, 6.208, 7.063], [9.219, 7.242, 5.897], [4.06, 9.236, 6.223], [2.875, 1.327, 7.268], [0.183, 8.457, 17.661], [3.12, 4.274, 8.488], [8.546, 5.795, 5.572], [9.249, 4.077, 12.968], [7.072, 0.959, 14.609], [1.636, 7.568, 6.29], [7.842, 7.725, 11.434], [5.764, 4.244, 8.463], [7.757, 3.27, 10.186], [3.879, 3.778, 14.041], [8.265, 1.59, 6.399], [4.3, 8.24, 9.24], [0.42, 6.773, 10.585], [4.562, 2.897, 10.364], [7.759, 10.083, 10.123], [0.289, 7.352, 5.364], [3.415, 0.221, 6.224], [9.529, 5.948, 10.386], [3.158, 8.991, 10.112], [9.588, 9.929, 8.228], [8.028, 5.118, 12.37], [3.329, 3.162, 12.623], [3.771, 8.701, 12.659], [7.849, 1.303, 7.978], [10.303, 8.498, 8.277], [2.657, 5.803, 8.538], [1.494, 5.983, 9.663], [7.112, 9.356, 7.596], [8.732, 4.411, 6.39], [4.313, 8.902, 7.774], [8.168, 8.371, 5.362], [0.962, 1.668, 9.487], [3.652, 0.676, 11.598], [0.067, 8.214, 9.845], [4.19, 2.051, 7.914], [7.878, 3.098, 5.898], [1.788, 8.235, 16.5], [5.988, 6.472, 16.864], [1.889, 3.068, 17.996], [4.31, 0.744, 18.781], [0.708, 4.177, 22.619], [9.859, 1.377, 16.452], [4.21, 4.177, 22.619], [0.71, 9.426, 22.62], [9.462, 1.768, 20.61], [1.404, 9.478, 14.983], [4.258, 5.342, 14.091], [7.71, 9.425, 22.619], [6.192, 1.665, 18.496], [0.519, 8.6, 13.478], [4.614, 6.71, 15.495], [4.211, 9.426, 22.619], [2.259, 5.035, 18.091], [5.961, 9.743, 20.8], [5.958, 1.77, 20.61], [9.461, 9.742, 20.799], [2.774, 3.451, 15.138], [0.53, 7.044, 14.992], [7.363, 8.157, 16.371], [2.459, 8.275, 22.19], [4.207, 6.985, 22.557], [3.808, 8.553, 15.498], [9.461, 3.026, 22.192], [0.695, 7.094, 12.107], [4.21, 5.61, 21.089], [7.712, 4.176, 22.62], [7.712, 6.984, 22.56], [4.212, 1.736, 22.567], [9.439, 6.909, 18.525], [2.46, 4.495, 20.801], [2.404, 1.154, 16.44], [9.554, 9.869, 13.225], [9.461, 4.49, 20.797], [5.96, 3.025, 22.193], [9.461, 8.275, 22.191], [7.841, 0.61, 18.775], [0.71, 6.984, 22.564], [4.212, 0.364, 21.094], [2.454, 7.021, 20.606], [2.711, 9.516, 17.735], [0.711, 1.735, 22.565], [0.627, 4.711, 16.401], [4.24, 10.245, 16.667], [9.12, 0.869, 14.54], [2.462, 1.773, 20.612], [0.68, 5.83, 18.92], [9.417, 10.24, 17.776], [2.46, 3.027, 22.194], [0.542, 1.794, 14.198], [5.977, 9.425, 16.926], [2.294, 1.137, 18.488], [5.962, 4.493, 20.802], [5.961, 7.019, 20.608], [1.096, 2.658, 15.938], [4.058, 5.257, 18.915], [9.602, 4.805, 14.376], [6.21, 7.764, 14.641], [7.712, 0.36, 21.092], [0.71, 5.612, 21.09], [8.225, 8.488, 18.197], [9.005, 6.428, 16.472], [7.71, 1.734, 22.562], [0.712, 0.363, 21.093], [7.886, 5.771, 19.004], [7.712, 5.61, 21.09], [9.464, 7.018, 20.608], [5.96, 8.276, 22.19], [2.461, 9.747, 20.802], [10.291, 9.938, 11.12], [6.964, 3.381, 12.09], [6.042, 5.29, 18.494], [8.544, 1.685, 10.743], [5.333, 2.998, 14.241], [5.407, 1.589, 16.58], [4.475, 0.487, 14.612], [0.539, 0.399, 18.909], [2.232, 0.586, 14.497], [9.902, 4.009, 10.102], [5.266, 9.295, 13.739], [2.852, 6.432, 16.69], [0.628, 2.265, 12.283], [8.538, 2.621, 13.222]]}, "run_times": ["melt and quench of 2 cells with the learned potential PET-MAD, 64 runs (158 atoms): 2,094 to 6,253 s each on 4 vCPUs (AMD EPYC, Intel Xeon).", "r²SCAN relaxation, 127 runs (158 atoms): 86 to 1,004 s each on 16 vCPUs (AMD EPYC, Intel Xeon).", "HSE06 single point, 4 runs (158 atoms): 359 to 595 s each on 16 vCPUs (AMD EPYC, Intel Xeon)."]}